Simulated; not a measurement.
{"series": "Responses to fields and strains: AlN with 6 X on cation sites and 2 anion vacancies, in a cell of 48 formula units, stress-free", "what_changes": "the element X", "about": "These values are gathered from the members' own records, and the series may have further members that aren't given here. A pair of members is compared in the methods that have both. The methods disagree on it if two put it in opposite orders, each by more than any stated margin, and it's otherwise too close to tell if one is within that margin. Signs are counted likewise. A percentage is null where the mean size is within the margin. Agreement between methods doesn't show that they're right.", "quantities": [{"quantity": "the wurtzite phase's static permittivity along c", "methods_and_checks": ["DFT, for one domain at 0 K, from structures that the learned potential PET-MAD proposed. Each functional has its own relaxations. Against measurements, the static permittivity of stress-free cells in r²SCAN+rVV10 had errors of −35 to +15% (9 values) in AlN and its alloys."], "members": [{"member": "Mg", "r²SCAN+rVV10": 9.73, "r²SCAN": 9.69, "PBEsol": 10.6, "LDA": 10.28, "HSE06": 9.47}, {"member": "Ca", "r²SCAN+rVV10": 11.29, "r²SCAN": 11.38, "PBEsol": 12.15, "LDA": 11.84, "HSE06": 11.02}, {"member": "Zn", "r²SCAN+rVV10": 9.6, "r²SCAN": 9.58, "PBEsol": 10.3, "LDA": 10.02, "HSE06": 9.37}, {"member": "Be", "r²SCAN+rVV10": 9.3, "r²SCAN": 9.29, "PBEsol": 9.94, "LDA": 9.68, "HSE06": 9.19}], "agreement": {"margin": 0.05, "all methods": {"on_each_member's_sign": {"agree": 4, "disagree": 0}, "on_each_pair's_order": {"agree": 6, "disagree": 0}}, "r²SCAN against r²SCAN+rVV10": {"on_each_member's_sign": {"agree": 4, "disagree": 0}, "on_each_pair's_order": {"agree": 6, "disagree": 0}, "mean_difference": 0.005, "mean_absolute_difference_as_percent_of_the_mean_size": 0.4, "mean_absolute_difference_in_changes_between_members_as_percent_of_their_mean_size": 6.6}, "PBEsol against r²SCAN+rVV10": {"on_each_member's_sign": {"agree": 4, "disagree": 0}, "on_each_pair's_order": {"agree": 6, "disagree": 0}, "mean_difference": 0.768, "mean_absolute_difference_as_percent_of_the_mean_size": 7.7, "mean_absolute_difference_in_changes_between_members_as_percent_of_their_mean_size": 13.9}, "LDA against r²SCAN+rVV10": {"on_each_member's_sign": {"agree": 4, "disagree": 0}, "on_each_pair's_order": {"agree": 6, "disagree": 0}, "mean_difference": 0.475, "mean_absolute_difference_as_percent_of_the_mean_size": 4.8, "mean_absolute_difference_in_changes_between_members_as_percent_of_their_mean_size": 10.5}, "HSE06 against r²SCAN+rVV10": {"on_each_member's_sign": {"agree": 4, "disagree": 0}, "on_each_pair's_order": {"agree": 6, "disagree": 0}, "mean_difference": -0.218, "mean_absolute_difference_as_percent_of_the_mean_size": 2.2, "mean_absolute_difference_in_changes_between_members_as_percent_of_their_mean_size": 8.4}}}, {"quantity": "the wurtzite phase's e33, in C/m²", "methods_and_checks": ["DFT, for one domain at 0 K, from structures that the learned potential PET-MAD proposed. Each functional has its own relaxations. Against measurements, the constants e of stress-free cells in r²SCAN+rVV10 had errors of −13 to +24% (14 values) in AlN and its alloys."], "members": [{"member": "Mg", "r²SCAN+rVV10": 1.72, "r²SCAN": 1.66, "PBEsol": 1.78, "LDA": 1.83, "HSE06": 1.68}, {"member": "Ca", "r²SCAN+rVV10": 1.69, "r²SCAN": 1.66, "PBEsol": 1.78, "LDA": 1.84, "HSE06": 1.68}, {"member": "Zn", "r²SCAN+rVV10": 1.45, "r²SCAN": 1.4, "PBEsol": 1.51, "LDA": 1.57, "HSE06": 1.44}, {"member": "Be", "r²SCAN+rVV10": 1.44, "r²SCAN": 1.39, "PBEsol": 1.52, "LDA": 1.58, "HSE06": 1.44}], "agreement": {"margin": 0.015, "all methods": {"on_each_member's_sign": {"agree": 4, "disagree": 0}, "on_each_pair's_order": {"agree": 4, "disagree": 0, "too_close_to_tell": 2}}, "r²SCAN against r²SCAN+rVV10": {"on_each_member's_sign": {"agree": 4, "disagree": 0}, "on_each_pair's_order": {"agree": 4, "disagree": 0, "too_close_to_tell": 2}, "mean_difference": -0.0475, "mean_absolute_difference_as_percent_of_the_mean_size": 3.0, "mean_absolute_difference_in_changes_between_members_as_percent_of_their_mean_size": 8.3}, "PBEsol against r²SCAN+rVV10": {"on_each_member's_sign": {"agree": 4, "disagree": 0}, "on_each_pair's_order": {"agree": 4, "disagree": 0, "too_close_to_tell": 2}, "mean_difference": 0.0725, "mean_absolute_difference_as_percent_of_the_mean_size": 4.6, "mean_absolute_difference_in_changes_between_members_as_percent_of_their_mean_size": 10.2}, "LDA against r²SCAN+rVV10": {"on_each_member's_sign": {"agree": 4, "disagree": 0}, "on_each_pair's_order": {"agree": 4, "disagree": 0, "too_close_to_tell": 2}, "mean_difference": 0.13, "mean_absolute_difference_as_percent_of_the_mean_size": 8.3, "mean_absolute_difference_in_changes_between_members_as_percent_of_their_mean_size": 13.0}, "HSE06 against r²SCAN+rVV10": {"on_each_member's_sign": {"agree": 4, "disagree": 0}, "on_each_pair's_order": {"agree": 4, "disagree": 0, "too_close_to_tell": 2}, "mean_difference": -0.015, "mean_absolute_difference_as_percent_of_the_mean_size": 1.0, "mean_absolute_difference_in_changes_between_members_as_percent_of_their_mean_size": 11.1}}}, {"quantity": "the wurtzite phase's d33 with its plane clamped, in pm/V", "methods_and_checks": ["DFT, for one domain at 0 K, from structures that the learned potential PET-MAD proposed. Each functional has its own relaxations. Against measurements, the constants d of stress-free cells in r²SCAN+rVV10 had errors of −22 to +28% (9 values) in AlN and its alloys."], "members": [{"member": "Mg", "r²SCAN+rVV10": 5.78, "r²SCAN": 5.56, "PBEsol": 6.5, "LDA": 6.42, "HSE06": 5.65}, {"member": "Ca", "r²SCAN+rVV10": 6.02, "r²SCAN": 5.94, "PBEsol": 6.94, "LDA": 6.9, "HSE06": 6.02}, {"member": "Zn", "r²SCAN+rVV10": 4.37, "r²SCAN": 4.22, "PBEsol": 4.91, "LDA": 4.85, "HSE06": 4.33}, {"member": "Be", "r²SCAN+rVV10": 4.17, "r²SCAN": 4.03, "PBEsol": 4.78, "LDA": 4.76, "HSE06": 4.2}], "agreement": {"margin": 0.05, "all methods": {"on_each_member's_sign": {"agree": 4, "disagree": 0}, "on_each_pair's_order": {"agree": 6, "disagree": 0}}, "r²SCAN against r²SCAN+rVV10": {"on_each_member's_sign": {"agree": 4, "disagree": 0}, "on_each_pair's_order": {"agree": 6, "disagree": 0}, "mean_difference": -0.147, "mean_absolute_difference_as_percent_of_the_mean_size": 2.9, "mean_absolute_difference_in_changes_between_members_as_percent_of_their_mean_size": 6.2}, "PBEsol against r²SCAN+rVV10": {"on_each_member's_sign": {"agree": 4, "disagree": 0}, "on_each_pair's_order": {"agree": 6, "disagree": 0}, "mean_difference": 0.698, "mean_absolute_difference_as_percent_of_the_mean_size": 13.7, "mean_absolute_difference_in_changes_between_members_as_percent_of_their_mean_size": 18.0}, "LDA against r²SCAN+rVV10": {"on_each_member's_sign": {"agree": 4, "disagree": 0}, "on_each_pair's_order": {"agree": 6, "disagree": 0}, "mean_difference": 0.647, "mean_absolute_difference_as_percent_of_the_mean_size": 12.7, "mean_absolute_difference_in_changes_between_members_as_percent_of_their_mean_size": 18.0}, "HSE06 against r²SCAN+rVV10": {"on_each_member's_sign": {"agree": 4, "disagree": 0}, "on_each_pair's_order": {"agree": 6, "disagree": 0}, "mean_difference": -0.035, "mean_absolute_difference_as_percent_of_the_mean_size": 1.0, "mean_absolute_difference_in_changes_between_members_as_percent_of_their_mean_size": 7.5}}}, {"quantity": "the wurtzite phase's thickness coupling kt², in %", "methods_and_checks": ["DFT, for one domain at 0 K, from structures that the learned potential PET-MAD proposed. Each functional has its own relaxations. Against measurements, the coupling of stress-free cells in r²SCAN+rVV10 had errors of −4 to +94% (7 values) in AlN and its alloys."], "members": [{"member": "Mg", "r²SCAN+rVV10": 10.3, "r²SCAN": 9.7, "PBEsol": 11.0, "LDA": 11.4, "HSE06": 10.2}, {"member": "Ca", "r²SCAN+rVV10": 9.3, "r²SCAN": 8.9, "PBEsol": 10.3, "LDA": 10.8, "HSE06": 9.4}, {"member": "Zn", "r²SCAN+rVV10": 7.0, "r²SCAN": 6.5, "PBEsol": 7.5, "LDA": 7.9, "HSE06": 7.0}, {"member": "Be", "r²SCAN+rVV10": 6.8, "r²SCAN": 6.4, "PBEsol": 7.6, "LDA": 8.1, "HSE06": 6.9}], "agreement": {"margin": 0.15, "all methods": {"on_each_member's_sign": {"agree": 4, "disagree": 0}, "on_each_pair's_order": {"agree": 5, "disagree": 1}}, "r²SCAN against r²SCAN+rVV10": {"on_each_member's_sign": {"agree": 4, "disagree": 0}, "on_each_pair's_order": {"agree": 5, "disagree": 0, "too_close_to_tell": 1}, "mean_difference": -0.475, "mean_absolute_difference_as_percent_of_the_mean_size": 5.7, "mean_absolute_difference_in_changes_between_members_as_percent_of_their_mean_size": 5.5}, "PBEsol against r²SCAN+rVV10": {"on_each_member's_sign": {"agree": 4, "disagree": 0}, "on_each_pair's_order": {"agree": 5, "disagree": 0, "too_close_to_tell": 1}, "mean_difference": 0.75, "mean_absolute_difference_as_percent_of_the_mean_size": 9.0, "mean_absolute_difference_in_changes_between_members_as_percent_of_their_mean_size": 12.5}, "LDA against r²SCAN+rVV10": {"on_each_member's_sign": {"agree": 4, "disagree": 0}, "on_each_pair's_order": {"agree": 5, "disagree": 1}, "mean_difference": 1.2, "mean_absolute_difference_as_percent_of_the_mean_size": 14.4, "mean_absolute_difference_in_changes_between_members_as_percent_of_their_mean_size": 15.6}, "HSE06 against r²SCAN+rVV10": {"on_each_member's_sign": {"agree": 4, "disagree": 0}, "on_each_pair's_order": {"agree": 5, "disagree": 0, "too_close_to_tell": 1}, "mean_difference": 0.025, "mean_absolute_difference_as_percent_of_the_mean_size": 0.9, "mean_absolute_difference_in_changes_between_members_as_percent_of_their_mean_size": 5.5}}}, {"quantity": "the wurtzite phase's C33, in GPa", "methods_and_checks": ["DFT, for one domain at 0 K, from structures that the learned potential PET-MAD proposed. Each functional has its own relaxations. Against measurements, the stiffness of stress-free cells in r²SCAN+rVV10 had errors of −16 to +14% (19 values) in AlN and its alloys."], "members": [{"member": "Mg", "r²SCAN+rVV10": 297.0, "r²SCAN": 299.0, "PBEsol": 273.0, "LDA": 286.0, "HSE06": 298.0}, {"member": "Ca", "r²SCAN+rVV10": 281.0, "r²SCAN": 280.0, "PBEsol": 256.0, "LDA": 267.0, "HSE06": 279.0}, {"member": "Zn", "r²SCAN+rVV10": 333.0, "r²SCAN": 333.0, "PBEsol": 308.0, "LDA": 323.0, "HSE06": 331.0}, {"member": "Be", "r²SCAN+rVV10": 345.0, "r²SCAN": 345.0, "PBEsol": 318.0, "LDA": 332.0, "HSE06": 343.0}], "agreement": {"margin": 1.5, "all methods": {"on_each_member's_sign": {"agree": 4, "disagree": 0}, "on_each_pair's_order": {"agree": 6, "disagree": 0}}, "r²SCAN against r²SCAN+rVV10": {"on_each_member's_sign": {"agree": 4, "disagree": 0}, "on_each_pair's_order": {"agree": 6, "disagree": 0}, "mean_difference": 0.25, "mean_absolute_difference_as_percent_of_the_mean_size": 0.2, "mean_absolute_difference_in_changes_between_members_as_percent_of_their_mean_size": 3.9}, "PBEsol against r²SCAN+rVV10": {"on_each_member's_sign": {"agree": 4, "disagree": 0}, "on_each_pair's_order": {"agree": 6, "disagree": 0}, "mean_difference": -25.2, "mean_absolute_difference_as_percent_of_the_mean_size": 8.0, "mean_absolute_difference_in_changes_between_members_as_percent_of_their_mean_size": 3.9}, "LDA against r²SCAN+rVV10": {"on_each_member's_sign": {"agree": 4, "disagree": 0}, "on_each_pair's_order": {"agree": 6, "disagree": 0}, "mean_difference": -12.0, "mean_absolute_difference_as_percent_of_the_mean_size": 3.8, "mean_absolute_difference_in_changes_between_members_as_percent_of_their_mean_size": 6.1}, "HSE06 against r²SCAN+rVV10": {"on_each_member's_sign": {"agree": 4, "disagree": 0}, "on_each_pair's_order": {"agree": 6, "disagree": 0}, "mean_difference": -1.25, "mean_absolute_difference_as_percent_of_the_mean_size": 0.6, "mean_absolute_difference_in_changes_between_members_as_percent_of_their_mean_size": 3.9}}}]}